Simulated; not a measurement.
{"formula": "LaZn3As3", "space_group": "Pnma", "property": "point defect", "of": {"defect": "interstitial H"}, "method": {"name": "r²SCAN supercell at one k-point, searched from several starting structures in PBEsol, corrected for its size, and set against HSE06's band edges", "program": "VASP 6.6.1, with our DFT code for the band edges and the permittivity, and pydefect 0.10.1 for the correction", "known_error": "Hydrogen's levels were 0.07 eV from measured ones on average in eight semiconductors; formation energies were 0.5 eV off for Schottky and Frenkel pairs, nearly all in halides, and a like calculation of neutral oxygen vacancies was 0.8 eV off."}, "notes": ["H₂ is taken as no richer than at 1000 K and 1 bar, and all else is at 0 K."], "caution": "Some of these results are doubtful; see the notes after them.", "values": {"host_band_gap_eV": 0.44, "stable_charges": [1, 0, -1], "transition_levels": [{"charges": "+1/0", "above_valence_band_eV": 0.44, "below_conduction_band_eV": 0.01, "kind": "shallow donor"}, {"charges": "0/-1", "above_valence_band_eV": 0.44, "below_conduction_band_eV": 0.0}], "formation_energy_with_fermi_level_at_valence_band_top_eV": {"+1": 1.25, "0": 1.68, "-1": 2.13}, "formation_energy_with_fermi_level_in_mid_gap_eV": 1.47, "growth_for_these_energies": {"favours_the_defect": "most", "chemical_potentials_from_elements_at_0_K_eV": {"H": -0.71}, "in_equilibrium_with": ["H₂ gas at 1000 K and 1 bar"]}}, "structure": {"cell": {"a": 12.613, "b": 4.1, "c": 11.563}, "sites": [["La", "4c", 0.1622, 0.25, 0.0602], ["Zn", "4c", 0.0511, 0.25, 0.7655], ["Zn", "4c", 0.2211, 0.25, 0.3485], ["Zn", "4c", 0.4339, 0.25, 0.9643], ["As", "4c", 0.138, 0.25, 0.5664], ["As", "4c", 0.3543, 0.25, 0.7634], ["As", "4c", 0.4139, 0.25, 0.382]], "relaxed_in": "r²SCAN", "starting_structure": "a measured one from the Crystallography Open Database"}, "ground_state": {"method": "r²SCAN", "program": "our DFT code", "energy_above_hull_meV_per_atom": 0, "magnetic_order": "none"}, "notes_on_the_results": {"notes": ["Charges from +1 to −1 were calculated, in a supercell of 84 atoms whose images lie 11.6 Å apart. There, at one mean-value k-point, away from Γ, VASP relaxed eleven defect structures with PBEsol, and then, with r²SCAN, the best at each charge that the defect held. A relaxation stops, often at its first step in the second functional, once it is predicted to gain under 4 meV more in the first or 8 meV in the second, and that gain is counted. One that runs out of steps may have up to 50 meV left. The size correction (after Kumagai and Oba) uses a static permittivity of 23 to 32 by axis, from our DFT code's perturbation theory with r²SCAN. That functional gives this crystal a direct gap of only 0.50 eV, so the permittivity is a rough one, from a coarse k-mesh that avoids the points of high symmetry.", "Aligned by the mean electrostatic potential, HSE06's valence-band top lies 0.08 eV below r²SCAN's, and its conduction-band bottom 0.02 eV above r²SCAN's, whose gap is 0.35 eV with the supercell's settings. Unless it is said below, a deep level stays put while those edges move, so its depth changes by that edge's shift.", "The level (+1/0) is shallow: no deeper state of its electron was found by a search that began in PBEsol, and a hydrogen-like model with a calculated band mass of 0.35 free-electron masses binds it by under 0.01 eV.", "At a charge of +1, it has 1 As at 1.55 Å. At a charge of −1, it has 2 La at 2.03 Å and 1 As at 2.39 Å.", "Much of the conduction-band bottom lies on La, whose 4f levels r²SCAN misplaces, so the defect's levels are less sure than usual. In r²SCAN the lowest state at a charge of −1 came from the proton's own structure, and lies 0.15 eV below the best from the other starting structures.", "The level (0/−1) lies so near the conduction-band bottom that the charge −1 may not be stable. Only its likeliest places were calculated, so a lower one may have been missed. Only the nearest neighbours are listed, so longer bonds may be left out.", "Another form of this crystal is 3 meV per atom lower, so this one may be unstable to a distortion that this supercell can't hold.", "The remaining notes are on the crystal's structure and ground state.", "In r²SCAN, a gap as narrow as this crystal's is often half the real one, or less."]}, "run_times": {"this_property": ["Our DFT code, r²SCAN single point (28 atoms, 20 k-points): 16 s on 4 vCPUs (Intel Xeon 6975P-C).", "Our DFT code, HSE06 single point with band energies (28 atoms, 24 k-points, bands at 1 k-point): 7.1 min on 32 vCPUs (Intel Xeon).", "Our DFT code, r²SCAN single point with band energies (28 atoms, 32 k-points, bands at 4 k-points): 42 s on 4 vCPUs (Intel Xeon).", "Our DFT code, r²SCAN DFPT permittivity and Born charges with their ground state (28 atoms, 12 k-points): 12 min on 16 vCPUs (Intel Xeon).", "Our DFT code, r²SCAN DFPT Γ-point phonons with their ground state (28 atoms, 12 k-points): 39 min on 16 vCPUs (Intel Xeon).", "pydefect, finite-size charge corrections, 12 runs: 2 to 4 s each on 4 vCPUs, summing to 29 s.", "Its runs, timed or not, include those on the perfect crystal, and any on an element, but not those behind its hull of competing phases."]}}